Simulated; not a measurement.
{"formula": "Fr4Sb2Se5", "space_group": "Cm", "property": "Mössbauer parameters", "of": {"nucleus": "121Sb"}, "method": {"name": "r²SCAN+rVV10", "program": "dft", "known_error": "In our tests its isomer shifts missed 16 measured ones by 0.5 mm/s on average, and its quadrupole couplings missed 83 measured ones of various elements, three of them Sb's, by 10% in the median."}, "notes": ["The parameters are for atoms at rest. Velocities are for the γ ray of 37.13 keV. The coupling is eQVzz, for the ground level's tabulated quadrupole moment Q of −543 mb (Stone, IAEA, INDC(NDS)-0833, 2021). A site's number counts its element's sites in the structure's order.", "The isomer shift is against InSb, from the density at the nucleus by a straight line that is fitted to the measured shifts of 16 sites. In our tests that line put InSb itself at +0.47 mm/s, and not at zero. How well it ranks similar crystals hasn't been tested.", "Spin–orbit coupling is left out, which can move the gradients at and beside Sb. In our tests it moved some heavy elements' by next to nothing, and Bi's in Bi₂Se₃ by over half.", "The remaining notes are on the crystal's structure and ground state.", "Nearly all the compounds of Fr from which the hull is built are copies of like elements' compounds, so a missing competing phase is likelier than usual.", "The gap in r²SCAN+rVV10 is typically 20 to 30% too narrow, by our tests.", "With spin–orbit coupling a gap in r²SCAN+rVV10 is usually too narrow, so it needn't be nearer the real one than the gap without."], "values": {"sites": {"Sb1": {"isomer_shift_mm_per_s": -2.59, "quadrupole_coupling_mm_per_s": 11.76, "Vzz_1e21_V_per_m2": -26.8, "asymmetry": 0.48, "Vzz_axis": "at 56° to its shortest bond (to Se)"}, "Sb2": {"isomer_shift_mm_per_s": -2.28, "quadrupole_coupling_mm_per_s": 11.39, "Vzz_1e21_V_per_m2": -26.0, "asymmetry": 0.54, "Vzz_axis": "at 57° to its shortest bond (to Se)"}}, "mean_isomer_shift_mm_per_s": -2.43}, "structure": {"cell": {"a": 11.81, "b": 8.536, "c": 10.114, "beta": 106.37}, "sites": [["Fr", "2a", 0, 0, 0], ["Fr", "2a", 0.1127, 0, 0.5798], ["Fr", "2a", 0.3518, 0, 0.3437], ["Fr", "2a", 0.676, 0, 0.6293], ["Sb", "2a", 0.4435, 0, 0.8712], ["Sb", "2a", 0.7135, 0, 0.2505], ["Se", "2a", 0.6756, 0, 0.9819], ["Se", "4b", 0.0933, 0.2689, 0.2901], ["Se", "4b", 0.4209, 0.2231, 0.7006]], "relaxed_in": "r²SCAN+rVV10", "starting_structure": "a guess, made by putting other elements into another crystal's structure, with its cell estimated from like compounds, by learned potentials and a fit to DFT's volumes"}, "ground_state": {"method": "r²SCAN+rVV10", "program": "dft", "energy_above_hull_meV_per_atom": 33, "magnetic_order": "none"}, "notes_on_the_results": {"notes": ["By Löwdin's projections, Sb1's valence shell holds 1.76 s and 2.73 p electrons, of which the p orbital along the axis of Vzz holds 1.13 electrons, and the two across it 0.80 each on average; Sb2's valence shell holds 1.74 s and 2.76 p electrons, of which the p orbital along the axis of Vzz holds 1.14 electrons, and the two across it 0.81 each on average. These counts move charge from anions to cations, so they compare only between sites with like neighbours, and to about 0.03 electron. In our tests such counts followed large changes of a gradient, but not always those of about 10%. In a few test crystals an s electron was worth about −19 mm/s of shift, and a p electron +1."]}, "run_times": {"this_property": ["r²SCAN+rVV10 single point with electric field gradients (11 atoms, 75 k-points): 27 s on 16 vCPUs (Intel Xeon).", "r²SCAN+rVV10 single point (11 atoms, 75 k-points): 32 s on 16 vCPUs (Intel Xeon).", "Together these used 16 vCPU-minutes."]}}